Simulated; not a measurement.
{"formula": "La(SeO3)2", "space_group": "P2_1/c", "property": "relaxed structure and formation energy", "method": {"name": "r²SCAN", "program": "dft", "known_error": "On oxides and halides in our tests, it missed measured formation enthalpies by 0.07 eV per atom and volumes by 1% on average. Its competing phases and elements may have used any of our builds. Put on one zero, their energies agreed within 0.13 meV per atom in nine of ten, but about one magnetic run in fifty ended in another state."}, "notes": ["A learned potential took the relaxation's first steps, and DFT finished it. No distortion of lower symmetry was looked for, except any that an order of spins or orbitals brings, so the crystal may be unstable against one.", "The hull is built from a list of measured and predicted phases of these elements, in the same method. Most of those were relaxed by a learned potential and then loosely by DFT, which in a few left the potential's cell as it was.", "A label such as Se1 counts that element's sites, in the structure's order.", "The formation energy is relative to double hcp La, trigonal Se and O₂ molecules.", "Its gap is called direct or indirect in the zone of the magnetic cell, which is twice as large as the crystal's primitive cell and folds its bands.", "r²SCAN can choose the wrong magnetic order, or give one to a crystal that really has none."], "caution": "Some of these results are doubtful; see the notes after them.", "values": {"formation_energy_eV_per_atom": -1.63, "energy_above_hull_meV_per_atom": 95, "cohesive_energy_eV_per_atom": 4.52, "band_gap_eV": 0.69, "gap_is_direct": false, "least_direct_gap_eV": 0.73, "density_g_per_cm3": 4.44, "volume_Å3_per_atom": 16.33, "magnetic_order": "antiferromagnetic", "kind_of_order_is_decided_in_this_method": true, "net_moment_μB_per_formula_unit": 0.0, "dimensions_of_bonding": 3, "is_polar": false, "nearest_neighbours_Å": {"Se–O": 1.67, "La–O": 2.44}, "neighbours": {"La": "8 O at 2.44 to 2.61 Å", "Se1": "3 O (1 at 1.69, 1 at 1.71 and 1 at 1.72 Å) [SeO₃ trigonal pyramid]", "Se2": "3 O at 1.67 Å [SeO₃ trigonal pyramid]", "O1 and O4": "1 Se at 1.71 to 1.72 Å and 2 La at 2.44 to 2.61 Å", "O2, O3, O5 and O6": "1 Se at 1.67 to 1.69 Å and 1 La at 2.50 to 2.52 Å"}, "lowest_mixture_of_other_formulas": [{"formula": "La2(SeO3)3", "space_group": "Pnma", "share_of_atoms": 0.518, "formation_energy_eV_per_atom": -2.044, "structure_is_from": "the Materials Project"}, {"formula": "La2(SeO4)3", "space_group": "C2/c", "share_of_atoms": 0.315, "formation_energy_eV_per_atom": -1.741, "structure_is_by_analogy": true}, {"formula": "SeO2", "space_group": "P4_2/mbc", "share_of_atoms": 0.167, "formation_energy_eV_per_atom": -0.705, "structure_is_from": "the Materials Project"}], "energy_above_that_mixture_meV_per_atom": 95}, "structure": {"cell": {"a": 7.302, "b": 11.333, "c": 9.109, "beta": 128.75}, "sites": [["La", "4e", 0.2468, 0.0931, 0.4922], ["Se", "4e", 0.183, 0.7053, 0.9218], ["Se", "4e", 0.2698, 0.0895, 0.0812], ["O", "4e", 0.0068, 0.6003, 0.9142], ["O", "4e", 0.0283, 0.7634, 0.1905], ["O", "4e", 0.1227, 0.0895, 0.1659], ["O", "4e", 0.3881, 0.6065, 0.9642], ["O", "4e", 0.4277, 0.2134, 0.1546], ["O", "4e", 0.4629, 0.5209, 0.6773]], "relaxed_in": "r²SCAN", "before_relaxation": {"source": "a guess, made by putting other elements into another crystal's structure, and relaxing or resizing it with learned potentials", "space_group": "P2_1/c", "cell": {"a": 7.265, "b": 11.119, "c": 9.008, "beta": 127.35}, "sites": [["La", "4e", 0.244, 0.095, 0.4881], ["Se", "4e", 0.1923, 0.7109, 0.9341], ["Se", "4e", 0.2665, 0.0748, 0.0676], ["O", "4e", 0.0057, 0.6026, 0.9102], ["O", "4e", 0.0623, 0.747, 0.2125], ["O", "4e", 0.1263, 0.0849, 0.1637], ["O", "4e", 0.3928, 0.6085, 0.9732], ["O", "4e", 0.4137, 0.2041, 0.1242], ["O", "4e", 0.4674, 0.5331, 0.6782]]}}, "notes_on_the_results": {"notes": ["Through its 8 O, La shares edges with 2 La and 1 Se, and corners with 6 Se. Through its 3 O, Se1 shares an edge with 1 La, and corners with 3 La. Through its 3 O, Se2 shares corners with 3 La.", "Learned potentials relaxed some other structures of this formula and put them higher, and DFT didn't calculate them, so one may still be lower. The nearest is in space group Pca2_1, and is estimated to lie about 30 meV per atom higher.", "The relaxed crystal is itself among the listed phases, one built by analogy with a form of CeSe₂O₆.", "Where a spin is spread over several atoms, as here, the gap in r²SCAN was typically about half of HSE06's in our tests."]}, "run_times": {"relaxation_and_ground_state": ["The learned potential PET-MAD, first guess at the structure, which DFT may not use (36 atoms): 14 s on 4 vCPUs (Intel Xeon).", "r²SCAN single point, 20 runs: from 16 s (36 atoms, 24 k-points, light settings) to 93 s (72 atoms, 12 k-points, spin-polarised, light settings) on 16 vCPUs (Intel Xeon), summing to 15 min.", "r²SCAN relaxation (36 atoms, 32 k-points, spin-polarised, 9 steps): 1.9 min on 16 vCPUs (Intel Xeon).", "r²SCAN single point with band energies, 3 runs (72 atoms, 36 k-points, spin-polarised): from 72 s (bands at 10 k-points) to 4.5 min (bands at 51 k-points) on 16 vCPUs (Intel Xeon), summing to 7.9 min.", "Together these used 6.6 vCPU-hours."]}}